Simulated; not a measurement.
{"material": "amorphous SiO₂/largely crystalline HfO₂ with an oxide layer of 50% Tb and 50% W", "family": "dipole layers between amorphous silica and largely crystalline hafnia", "design": {"dopant": "W", "codopant": "Tb", "share": 50}, "added_cations_1e14_per_cm2": {"Tb": 3.63, "W": 3.63}, "method": "Learned potentials made this structure. NEP89 quenched the two films, and PET-MAD relaxed them, and then, with every mass set to 25 u, melted the middle of the stack at 5000 K, held it at 3200 K for 4.5 ps, cooled it to 1400 K in 9 ps and then to 100 K, and relaxed it. r²SCAN in our DFT code at 500 eV (PAW, Γ point, dipole correction) then relaxed it for up to 12 steps, towards 0.12 eV/Å. Atoms tagged 0 stayed where the potentials put them, and those tagged 2 moved as one body. The undoped stacks' and crystalline oxides' values were calculated beforehand in our DFT code, with the same PAW files. A threshold shift is the vacuum step of a blank, which is the same stack with a layer of HfO₂, less this stack's. The learned potential is poor for open 4f shells, so it melted Y in place of Tb, and only the DFT relaxation tells the two apart. There Tb is trivalent, with its 4f electrons held in the core, so their levels are left out of the gap.", "check_against_measurements": "This method missed its check: for six elements, differences between mean shifts were 0.32 V off, where 0.25 was allowed and predicting no change gives 0.44. That supports a large change's direction, and not its size. The other quantities are unchecked. No measured shift was compared for Tb. No measured shift was compared for W.", "limits": "There is no silicon channel, gate metal or fixed charge, and the layer was put at the interface by hand. The potentials have no explicit long-range electrostatics. PET-MAD's energies favour large dipoles more than r²SCAN's do, so it probably exaggerates differences between layers. The slab's free faces can set its gap. The melt's height is fixed by an assumed volume for each oxide, which the added thickness mostly repeats.", "note": "This is one small glass. Its step scatters from glass to glass by 0.6 to 1.2 V, depending on the layer, so only the mean of many is a prediction. A state's shares are as our DFT code divides it among the atoms, and another division would give other shares.", "caution": "Some of these results are doubtful; see the notes after them.", "zero_of_the_shifts": "The blank only adds HfO₂ to HfO₂, which should shift nothing, yet its vacuum step lies 0.26 ± 0.05 V from that of the stack with no layer, for an unknown cause. So the zero of these shifts is unsure by about that much, and those from the blank were mostly more negative than the measured ones. This layer's mean shift is negative from the blank and positive from the stack with no layer, so the calculation doesn't show which way it moves a threshold.", "threshold_shift_of_all_cells_V": {"mean": -0.208, "standard_error": 0.063, "cells": 125, "mean_from_the_stack_with_no_layer": 0.048}, "r2SCAN": {"vacuum_step_hafnia_less_silica_eV": -2.183, "slab_gap_eV": 2.644, "highest_filled_state_shares": {"Si": 0.04, "O": 0.96, "Hf": 0.0, "Tb": 0.0, "W": 0.0}, "lowest_empty_state_shares": {"Si": 0.0, "O": 0.39, "Hf": 0.08, "Tb": 0.01, "W": 0.53}, "threshold_shift_V": 0.71, "largest_force_left_eV_per_angstrom": 0.108, "dopants": {"Tb": {"effective_coordination_number": 5.58, "oxygen_bond_angstrom": 2.301, "share_of_its_oxygens_on_Si": 0.25, "share_of_its_oxygens_on_Hf": 0.46}, "W": {"effective_coordination_number": 4.51, "oxygen_bond_angstrom": 1.828, "share_of_its_oxygens_on_Si": 0.05, "share_of_its_oxygens_on_Hf": 0.53}}, "Si_O_Si_bridges": 46, "oxygens_on_one_Si": 5, "O_O_bonds": 0}, "structure_from_the_learned_potentials": {"cell_angstrom": [10.5, 10.5, 30.0], "elements": "Si Si O O O O O Si O O Si O O O Si O O O Si O O Si Si O O O O Si O O O O Si O Si O Si O Si O O O O O Si O Si Si Si O O Si Si O O O O O O Si O O O O O Si O Si Si O Si O O O O Hf O Hf Hf Hf O O O O O O Hf Hf Hf O O O Hf Hf Hf O O O O O Hf O O O O Hf Hf O O Hf O Hf O O O Hf Hf O O O Hf Hf O O Hf O Hf Hf O Hf O Hf O O O O O O O O O O O O Tb O W O O O O O Tb W O O O O O O O W O W Tb O O O Tb O", "tags": "00011101010000001100100100011011000111101101111110000000010110110001011022212212211211211212211211212222111122221212121212111122212211111111222211111111111111111111111111", "positions_angstrom": [[7.484, 8.54, 6.259], [7.099, 0.85, 6.248], [1.597, 6.34, 5.916], [5.19, 0.304, 12.839], [5.445, 4.858, 12.197], [8.09, 0.768, 11.682], [4.735, 9.194, 8.925], [1.768, 9.874, 11.362], [6.748, 2.186, 5.381], [1.115, 0.383, 10.293], [2.865, 2.581, 6.384], [6.34, 3.605, 7.492], [8.898, 7.745, 6.306], [1.711, 3.65, 5.947], [1.023, 4.974, 6.558], [5.766, 0.5, 7.147], [2.713, 4.907, 12.352], [8.033, 5.745, 11.791], [5.43, 6.338, 6.022], [4.28, 2.982, 5.744], [7.357, 3.16, 11.45], [6.027, 9.98, 8.398], [9.657, 0.68, 8.078], [9.369, 3.842, 12.756], [5.428, 6.012, 7.638], [2.886, 7.628, 7.873], [1.308, 4.886, 8.16], [4.046, 4.108, 11.843], [1.7, 6.408, 10.31], [9.919, 5.189, 6.366], [6.706, 0.285, 9.598], [0.301, 6.006, 12.515], [6.574, 5.019, 8.274], [10.076, 2.051, 8.872], [5.82, 3.424, 5.951], [1.736, 2.846, 10.207], [8.63, 2.386, 12.172], [4.008, 2.63, 12.572], [1.829, 6.284, 11.918], [6.456, 7.503, 5.593], [3.998, 3.911, 10.223], [10.031, 5.024, 10.255], [7.07, 8.876, 7.807], [2.48, 7.298, 12.953], [6.854, 4.702, 11.369], [6.46, 4.957, 9.838], [9.566, 5.145, 11.854], [4.114, 1.113, 11.928], [8.029, 10.243, 10.389], [3.097, 2.569, 7.983], [2.08, 8.963, 5.787], [1.762, 10.338, 6.618], [2.645, 7.499, 6.269], [8.332, 1.097, 7.267], [2.472, 10.2, 8.061], [7.482, 9.965, 5.447], [10.321, 6.966, 8.317], [2.604, 8.888, 10.346], [4.007, 6.961, 5.579], [0.575, 5.827, 9.279], [2.78, 0.243, 12.376], [2.395, 1.121, 5.863], [9.239, 10.167, 9.285], [3.986, 1.339, 10.303], [0.201, 0.15, 6.947], [9.241, 6.435, 7.196], [7.943, 5.784, 7.887], [0.467, 1.856, 10.229], [3.154, 8.936, 8.795], [7.73, 8.855, 11.115], [3.216, 2.635, 9.588], [5.884, 4.93, 5.295], [5.594, 4.18, 22.689], [5.596, 7.68, 22.682], [8.121, 0.686, 22.883], [10.484, 7.73, 20.639], [8.118, 7.684, 22.88], [4.337, 0.68, 24.266], [5.432, 0.896, 20.574], [9.587, 4.182, 24.278], [2.867, 7.677, 22.873], [4.377, 5.701, 20.126], [1.455, 2.363, 21.029], [0.346, 0.693, 22.685], [1.601, 5.95, 21.041], [5.968, 1.022, 15.431], [4.338, 4.178, 24.272], [8.2, 2.388, 19.299], [0.214, 9.327, 14.358], [5.627, 2.432, 24.646], [6.891, 0.735, 19.095], [0.343, 4.18, 22.695], [9.587, 7.683, 24.267], [0.352, 7.706, 17.236], [0.222, 4.101, 20.562], [3.188, 2.426, 24.701], [0.694, 9.304, 12.41], [6.956, 4.037, 19.015], [0.379, 9.434, 24.629], [6.687, 6.741, 16.631], [1.755, 9.43, 23.162], [0.345, 7.679, 22.684], [2.871, 0.683, 22.876], [3.188, 9.428, 24.687], [9.575, 5.861, 20.425], [8.017, 9.495, 19.455], [5.634, 4.126, 20.548], [9.324, 8.017, 18.776], [8.437, 5.938, 24.7], [9.59, 0.684, 24.269], [5.598, 0.69, 22.687], [1.751, 2.43, 23.175], [9.632, 3.79, 18.58], [5.626, 9.431, 24.634], [9.325, 9.46, 20.926], [7.003, 5.932, 23.171], [0.393, 0.659, 20.593], [8.118, 4.183, 22.892], [2.273, 8.642, 17.081], [3.188, 5.933, 24.697], [5.5, 7.564, 20.493], [7.006, 9.434, 23.17], [9.477, 2.453, 20.79], [10.097, 2.034, 11.522], [0.211, 0.734, 17.052], [4.469, 2.575, 20.201], [4.336, 7.677, 24.261], [1.751, 5.927, 23.174], [8.44, 9.433, 24.698], [2.614, 6.151, 19.275], [0.377, 5.935, 24.646], [7.003, 2.434, 23.177], [1.376, 9.436, 21.086], [3.967, 10.19, 19.981], [1.539, 0.178, 18.67], [6.551, 9.431, 21.01], [6.724, 5.999, 21.007], [1.273, 7.646, 19.114], [8.156, 1.963, 13.768], [9.837, 5.881, 17.264], [8.439, 2.432, 24.705], [5.627, 5.931, 24.638], [0.379, 2.43, 24.648], [2.867, 4.179, 22.889], [2.144, 6.024, 14.736], [3.894, 7.908, 19.043], [3.092, 9.622, 18.394], [4.006, 0.107, 17.272], [10.048, 9.414, 16.63], [4.335, 5.91, 15.139], [6.559, 7.413, 13.826], [0.973, 2.604, 17.201], [7.143, 9.529, 13.007], [0.596, 4.409, 17.274], [1.953, 5.886, 17.193], [6.896, 2.438, 21.057], [6.798, 7.863, 19.064], [7.016, 3.621, 15.794], [8.86, 9.688, 14.226], [0.634, 7.535, 15.186], [0.752, 4.44, 15.498], [7.467, 2.017, 15.424], [9.528, 0.649, 18.922], [5.616, 7.149, 15.289], [8.076, 5.994, 18.67], [1.572, 4.384, 19.015], [8.777, 1.598, 16.641], [1.393, 0.275, 15.322], [3.894, 0.136, 14.931], [4.749, 8.746, 15.386]]}, "structure_after_r2SCAN": {"cell_angstrom": [10.5, 10.5, 30.0], "elements": "Si Si O O O O O Si O O Si O O O Si O O O Si O O Si Si O O O O Si O O O O Si O Si O Si O Si O O O O O Si O Si Si Si O O Si Si O O O O O O Si O O O O O Si O Si Si O Si O O O O Hf O Hf Hf Hf O O O O O O Hf Hf Hf O O O Hf Hf Hf O O O O O Hf O O O O Hf Hf O O Hf O Hf O O O Hf Hf O O O Hf Hf O O Hf O Hf Hf O Hf O Hf O O O O O O O O O O O O Tb O W O O O O O Tb W O O O O O O O W O W Tb O O O Tb O", "tags": "00011101010000001100100100011011000111101101111110000000010110110001011022212212211211211212211211212222111122221212121212111122212211111111222211111111111111111111111111", "positions_angstrom": [[7.484, 8.54, 6.259], [7.099, 0.85, 6.248], [1.597, 6.34, 5.916], [5.144, 0.31, 12.78], [5.496, 4.835, 12.197], [8.097, 0.774, 11.654], [4.735, 9.194, 8.925], [1.755, 9.89, 11.302], [6.748, 2.186, 5.381], [1.158, 0.411, 10.221], [2.865, 2.581, 6.384], [6.34, 3.605, 7.492], [8.898, 7.745, 6.306], [1.711, 3.65, 5.947], [1.023, 4.974, 6.558], [5.766, 0.5, 7.147], [2.781, 4.975, 12.319], [8.086, 5.737, 11.794], [5.43, 6.338, 6.022], [4.28, 2.982, 5.744], [7.409, 3.168, 11.412], [6.027, 9.98, 8.398], [9.657, 0.68, 8.078], [9.442, 3.825, 12.712], [5.428, 6.012, 7.638], [2.886, 7.628, 7.873], [1.308, 4.886, 8.16], [4.085, 4.129, 11.814], [1.725, 6.428, 10.247], [9.919, 5.189, 6.366], [6.71, 0.284, 9.595], [0.374, 6.009, 12.481], [6.574, 5.019, 8.274], [10.076, 2.051, 8.872], [5.82, 3.424, 5.951], [1.742, 2.886, 10.21], [8.67, 2.379, 12.132], [3.994, 2.652, 12.538], [1.879, 6.331, 11.839], [6.456, 7.503, 5.593], [4.02, 3.932, 10.198], [10.059, 5.019, 10.242], [7.07, 8.876, 7.807], [2.53, 7.394, 12.824], [6.902, 4.708, 11.355], [6.479, 4.972, 9.839], [9.622, 5.146, 11.836], [4.074, 1.139, 11.889], [8.039, 10.241, 10.37], [3.097, 2.569, 7.983], [2.08, 8.963, 5.787], [1.762, 10.338, 6.618], [2.645, 7.499, 6.269], [8.332, 1.097, 7.267], [2.472, 10.2, 8.061], [7.482, 9.965, 5.447], [10.321, 6.966, 8.317], [2.611, 8.888, 10.34], [4.007, 6.961, 5.579], [0.58, 5.833, 9.257], [2.741, 0.263, 12.345], [2.395, 1.121, 5.863], [9.251, 10.159, 9.279], [3.972, 1.355, 10.274], [0.201, 0.15, 6.947], [9.241, 6.435, 7.196], [7.943, 5.784, 7.887], [0.49, 1.872, 10.208], [3.154, 8.936, 8.795], [7.736, 8.85, 11.089], [3.216, 2.664, 9.574], [5.884, 4.93, 5.295], [5.58, 4.255, 22.422], [5.582, 7.756, 22.416], [8.107, 0.762, 22.617], [10.5, 7.807, 20.376], [8.104, 7.76, 22.614], [4.323, 0.755, 24.0], [5.432, 0.955, 20.304], [9.573, 4.258, 24.012], [2.853, 7.752, 22.607], [4.394, 5.753, 19.849], [1.45, 2.433, 20.768], [0.333, 0.768, 22.418], [1.625, 6.048, 20.785], [5.92, 1.043, 15.31], [4.325, 4.253, 24.005], [8.187, 2.443, 19.0], [0.143, 9.4, 14.216], [5.613, 2.507, 24.38], [6.878, 0.79, 18.832], [0.329, 4.256, 22.429], [9.573, 7.759, 24.0], [0.365, 7.777, 17.018], [0.204, 4.159, 20.308], [3.174, 2.501, 24.434], [0.634, 9.318, 12.288], [6.934, 4.072, 18.737], [0.365, 9.51, 24.363], [6.801, 6.684, 16.483], [1.742, 9.506, 22.895], [0.331, 7.754, 22.418], [2.857, 0.759, 22.609], [3.174, 9.503, 24.421], [9.606, 5.933, 20.197], [8.03, 9.562, 19.209], [5.627, 4.175, 20.273], [9.342, 8.07, 18.56], [8.424, 6.014, 24.433], [9.577, 0.76, 24.003], [5.584, 0.766, 22.42], [1.738, 2.506, 22.908], [9.606, 3.899, 18.334], [5.613, 9.507, 24.367], [9.326, 9.521, 20.692], [6.989, 6.008, 22.905], [0.393, 0.73, 20.338], [8.105, 4.259, 22.626], [2.349, 8.712, 16.794], [3.175, 6.008, 24.431], [5.509, 7.637, 20.226], [6.992, 9.51, 22.904], [9.465, 2.528, 20.506], [10.14, 1.969, 11.528], [0.16, 0.83, 16.844], [4.467, 2.627, 19.936], [4.322, 7.753, 23.995], [1.737, 6.003, 22.908], [8.426, 9.509, 24.432], [2.63, 6.221, 19.038], [0.364, 6.01, 24.379], [6.989, 2.51, 22.91], [1.389, 9.513, 20.821], [3.961, 10.22, 19.774], [1.52, 0.244, 18.416], [6.565, 9.5, 20.756], [6.732, 6.062, 20.733], [1.328, 7.766, 18.864], [8.182, 1.987, 13.728], [9.861, 5.963, 17.03], [8.426, 2.508, 24.439], [5.613, 6.007, 24.372], [0.365, 2.505, 24.382], [2.854, 4.255, 22.622], [2.183, 6.083, 14.592], [3.905, 7.958, 18.806], [3.068, 9.67, 18.188], [4.019, 0.182, 17.12], [10.046, 9.486, 16.469], [4.384, 5.936, 15.018], [6.657, 7.315, 13.679], [0.94, 2.669, 17.031], [7.061, 9.513, 12.956], [0.595, 4.48, 17.061], [1.959, 5.962, 16.972], [6.892, 2.501, 20.794], [6.799, 7.944, 18.808], [6.831, 3.692, 15.569], [8.782, 9.753, 14.172], [0.629, 7.607, 15.0], [0.768, 4.49, 15.292], [7.367, 2.092, 15.315], [9.523, 0.694, 18.705], [5.722, 7.11, 15.15], [8.072, 6.041, 18.445], [1.574, 4.454, 18.785], [8.656, 1.768, 16.604], [1.325, 0.354, 15.144], [3.848, 0.077, 14.817], [4.956, 8.756, 15.252]]}, "notes_on_the_results": {"known_limit": "Where our DFT code holds a lanthanide's 4f shell in the core, it uses pslibrary's PAW files with an added f projector. That projector was set by agreement with VASP, so a repeat in VASP isn't wholly independent. "}, "run_times": ["melt and quench of 2 cells with the learned potential PET-MAD, 64 runs (170 atoms): 2,822 to 5,839 s each on 4 vCPUs (AMD EPYC, Intel Xeon).", "r²SCAN relaxation in our DFT code, 128 runs (170 atoms): 163 to 1,241 s each on 16 vCPUs (AMD EPYC, Intel Xeon).", "HSE06 single point in our DFT code, 3 runs (170 atoms): 606 to 1,069 s each on 16 vCPUs (AMD EPYC, Intel Xeon)."]}